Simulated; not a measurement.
{"material": "amorphous SiO₂/largely crystalline HfO₂ with an oxide layer of 50% Lu and 50% Mo", "family": "dipole layers between amorphous silica and largely crystalline hafnia", "design": {"dopant": "Lu", "codopant": "Mo", "share": 50}, "added_cations_1e14_per_cm2": {"Lu": 3.63, "Mo": 3.63}, "method": "Learned potentials made this structure. NEP89 quenched the two films, and PET-MAD relaxed them, and then, with every mass set to 25 u, melted the middle of the stack at 5000 K, held it at 3200 K for 4.5 ps, cooled it to 1400 K in 9 ps and then to 100 K, and relaxed it. r²SCAN at 500 eV (PAW, Γ point, dipole correction) then relaxed it for up to 12 steps, towards 0.12 eV/Å. Atoms tagged 0 stayed where the potentials put them, and those tagged 2 moved as one body. The undoped stacks' and crystalline oxides' values were calculated beforehand in the DFT code, with the same PAW files. A threshold shift is the vacuum step of a blank, which is the same stack with a layer of HfO₂, less this stack's.", "check_against_measurements": "This method missed its check: for six elements, differences between mean shifts were 0.32 V off, where 0.25 was allowed and predicting no change gives 0.44. That supports a large change's direction, and not its size. The other quantities are unchecked. No measured shift was compared for Lu. No measured shift was compared for Mo.", "limits": "There is no silicon channel, gate metal or fixed charge, and the layer was put at the interface by hand. The potentials have no explicit long-range electrostatics. PET-MAD's energies favour large dipoles more than r²SCAN's do, so it probably exaggerates differences between layers. The slab's free faces can set its gap. The melt's height is fixed by an assumed volume for each oxide, which the added thickness mostly repeats.", "note": "This is one small glass. Its step scatters from glass to glass by 0.6 to 1.2 V, depending on the layer, so only the mean of many is a prediction. A state's shares are as the DFT code divides it among the atoms, and another division would give other shares.", "zero_of_the_shifts": "The blank only adds HfO₂ to HfO₂, which should shift nothing, yet its vacuum step lies 0.26 ± 0.05 V from that of the stack with no layer, for an unknown cause. So the zero of these shifts is unsure by about that much, and those from the blank were mostly more negative than the measured ones. This layer's mean shift is negative from the blank and positive from the stack with no layer, so the calculation doesn't show which way it moves a threshold.", "threshold_shift_of_all_cells_V": {"mean": -0.122, "standard_error": 0.081, "cells": 127, "mean_from_the_stack_with_no_layer": 0.147}, "r2SCAN": {"vacuum_step_hafnia_less_silica_eV": -1.085, "slab_gap_eV": 2.156, "highest_filled_state_shares": {"Si": 0.02, "O": 0.9, "Hf": 0.02, "Lu": 0.06, "Mo": 0.0}, "lowest_empty_state_shares": {"Si": 0.0, "O": 0.36, "Hf": 0.04, "Lu": 0.0, "Mo": 0.6}, "threshold_shift_V": -0.828, "largest_force_left_eV_per_angstrom": 0.107, "dopants": {"Lu": {"effective_coordination_number": 4.48, "oxygen_bond_angstrom": 2.167, "share_of_its_oxygens_on_Si": 0.44, "share_of_its_oxygens_on_Hf": 0.38}, "Mo": {"effective_coordination_number": 4.48, "oxygen_bond_angstrom": 1.837, "share_of_its_oxygens_on_Si": 0.2, "share_of_its_oxygens_on_Hf": 0.45}}, "Si_O_Si_bridges": 43, "oxygens_on_one_Si": 10, "O_O_bonds": 0}, "structure_from_the_learned_potentials": {"cell_angstrom": [10.5, 10.5, 30.0], "elements": "Si Si O O O O Si Si O Si Si Si O O Si O O O O O Si Si Si O Si Si O O Si Si O Si O O O O O Si Si O O O O O O O O O O O Si O Si O O O Si O O O Si O O O O O O O O Si Si O O O O O O O O Hf Hf O Hf Hf O O Hf O O Hf Hf O O O Hf O O O O O O O Hf O O Hf Hf Hf Hf O O Hf Hf O O O Hf Hf O O O O O O Hf O O Hf Hf O O O O Hf O O Hf O O O Hf O Hf O O Lu O O O O O Mo O Mo Lu O Mo Lu Lu O O O O O O O O O O Mo", "tags": "01010001011101111101010101100000111011110001101110110101101000011001101012222211222222211221121212121111111222211221222111212212121221111122111111111111111111111111111111", "positions_angstrom": [[0.085, 1.847, 6.332], [0.959, 8.12, 9.396], [5.733, 1.923, 8.995], [8.961, 9.795, 17.422], [9.48, 2.924, 5.701], [9.494, 8.159, 6.272], [8.336, 3.964, 6.328], [0.854, 8.792, 12.425], [6.788, 7.422, 6.042], [3.541, 3.995, 11.3], [6.815, 1.103, 9.852], [6.075, 8.602, 10.468], [6.843, 3.628, 5.753], [4.237, 5.466, 11.573], [4.953, 6.692, 12.4], [8.654, 5.07, 13.22], [6.541, 6.282, 12.644], [9.769, 8.876, 12.902], [8.656, 5.58, 6.224], [9.619, 3.487, 15.203], [0.212, 9.227, 6.623], [0.775, 3.272, 11.374], [4.4, 2.756, 8.6], [0.339, 3.825, 12.882], [8.275, 7.118, 6.704], [8.572, 7.01, 9.835], [1.089, 8.91, 10.794], [4.267, 8.167, 5.261], [3.259, 9.254, 6.011], [3.869, 7.798, 8.379], [1.657, 8.867, 5.9], [5.261, 3.991, 6.014], [6.352, 1.826, 13.952], [8.197, 5.582, 10.578], [1.496, 7.415, 12.905], [4.216, 2.88, 5.389], [3.506, 0.304, 10.883], [6.01, 0.209, 14.096], [7.573, 5.186, 12.021], [3.718, 3.472, 9.816], [1.594, 2.156, 5.783], [10.28, 0.24, 6.136], [2.362, 7.375, 8.807], [5.049, 7.888, 9.453], [1.962, 4.455, 11.33], [8.092, 7.309, 8.324], [8.309, 1.541, 9.349], [6.38, 10.044, 9.816], [3.803, 2.787, 12.343], [3.715, 9.208, 7.582], [7.072, 2.362, 12.613], [7.586, 8.004, 10.669], [5.203, 6.975, 5.94], [6.686, 3.836, 12.007], [8.313, 3.641, 7.908], [7.205, 9.885, 13.289], [8.603, 9.333, 14.006], [0.012, 2.103, 7.934], [10.202, 7.091, 9.733], [4.516, 6.73, 7.38], [3.172, 1.799, 6.06], [5.078, 5.465, 5.314], [3.427, 1.845, 7.671], [8.665, 2.452, 12.91], [10.144, 3.334, 10.162], [3.462, 0.288, 5.504], [4.916, 3.97, 7.627], [5.181, 8.192, 11.816], [6.7, 1.389, 11.418], [9.313, 2.744, 8.802], [9.423, 3.678, 13.645], [0.502, 9.185, 8.242], [2.941, 4.15, 15.12], [4.332, 4.389, 22.926], [1.856, 2.633, 24.684], [4.664, 6.138, 24.738], [9.914, 2.631, 24.739], [1.856, 6.136, 24.685], [2.782, 6.206, 17.429], [9.521, 6.151, 19.442], [3.222, 9.635, 23.211], [7.104, 9.637, 24.683], [5.81, 7.884, 24.313], [0.558, 4.381, 24.314], [4.332, 0.886, 22.927], [1.804, 7.886, 22.725], [0.557, 7.882, 24.312], [3.283, 8.076, 19.121], [8.328, 7.896, 19.148], [0.56, 0.882, 24.314], [8.472, 9.634, 23.211], [2.872, 0.858, 19.123], [5.758, 8.623, 18.752], [9.584, 0.883, 22.926], [6.709, 4.595, 20.504], [7.055, 7.882, 22.726], [5.046, 4.389, 18.912], [1.856, 9.634, 24.684], [0.515, 9.476, 20.551], [7.106, 6.137, 24.685], [7.137, 4.8, 15.78], [2.953, 9.64, 21.118], [9.43, 2.601, 19.494], [5.709, 6.393, 20.181], [0.391, 6.147, 20.954], [1.77, 7.727, 20.565], [1.54, 4.372, 20.639], [3.221, 6.138, 23.211], [5.807, 0.884, 24.313], [4.664, 9.634, 24.738], [7.102, 2.634, 24.683], [4.237, 9.856, 19.547], [9.357, 9.76, 19.379], [9.915, 6.132, 24.736], [1.804, 4.385, 22.728], [5.7, 7.059, 16.807], [8.471, 2.632, 23.212], [8.472, 6.133, 23.211], [4.662, 2.638, 24.739], [5.669, 9.776, 20.981], [1.265, 2.234, 16.598], [0.62, 7.393, 18.819], [9.582, 4.38, 22.927], [8.109, 2.804, 21.057], [3.222, 2.637, 23.211], [7.054, 0.884, 22.727], [3.084, 2.647, 21.017], [5.807, 4.386, 24.315], [8.683, 4.379, 16.781], [7.052, 4.386, 22.728], [8.119, 6.138, 21.07], [1.804, 0.887, 22.726], [9.583, 7.884, 22.924], [6.877, 8.055, 20.593], [0.015, 4.34, 19.216], [2.909, 6.02, 20.989], [6.662, 1.101, 20.703], [7.98, 4.6, 18.921], [4.333, 7.886, 22.924], [9.914, 9.632, 24.738], [1.514, 0.807, 20.569], [2.592, 3.698, 18.923], [4.611, 6.69, 18.417], [0.09, 0.941, 18.962], [0.971, 5.945, 15.367], [2.184, 5.665, 13.663], [4.591, 0.141, 13.225], [5.956, 10.187, 15.611], [1.783, 10.088, 12.941], [4.093, 2.445, 17.275], [2.985, 1.448, 14.643], [1.138, 6.822, 16.918], [7.95, 8.1, 14.981], [3.052, 0.858, 12.388], [9.951, 0.974, 16.522], [8.241, 9.573, 21.121], [4.115, 2.796, 19.268], [7.062, 8.96, 16.904], [6.431, 6.494, 14.935], [9.739, 6.045, 17.274], [1.464, 1.847, 11.591], [5.284, 1.128, 19.136], [1.276, 8.42, 16.384], [9.239, 0.035, 14.846], [0.471, 2.551, 20.921], [8.905, 2.53, 17.505], [5.582, 2.881, 20.746], [8.092, 0.89, 19.396], [4.324, 6.593, 13.879], [2.849, 2.59, 15.932]]}, "structure_after_r2SCAN": {"cell_angstrom": [10.5, 10.5, 30.0], "elements": "Si Si O O O O Si Si O Si Si Si O O Si O O O O O Si Si Si O Si Si O O Si Si O Si O O O O O Si Si O O O O O O O O O O O Si O Si O O O Si O O O Si O O O O O O O O Si Si O O O O O O O O Hf Hf O Hf Hf O O Hf O O Hf Hf O O O Hf O O O O O O O Hf O O Hf Hf Hf Hf O O Hf Hf O O O Hf Hf O O O O O O Hf O O Hf Hf O O O O Hf O O Hf O O O Hf O Hf O O Lu O O O O O Mo O Mo Lu O Mo Lu Lu O O O O O O O O O O Mo", "tags": "01010001011101111101010101100000111011110001101110110101101000011001101012222211222222211221121212121111111222211221222111212212121221111122111111111111111111111111111111", "positions_angstrom": [[0.085, 1.847, 6.332], [0.97, 8.168, 9.416], [5.733, 1.923, 8.995], [8.829, 10.323, 17.357], [9.48, 2.924, 5.701], [9.494, 8.159, 6.272], [8.336, 3.964, 6.328], [0.816, 9.053, 12.376], [6.788, 7.422, 6.042], [3.482, 4.183, 11.211], [6.842, 1.19, 9.882], [6.059, 8.697, 10.458], [6.843, 3.628, 5.753], [4.204, 5.652, 11.398], [4.831, 6.856, 12.307], [8.607, 5.422, 13.166], [6.422, 6.495, 12.603], [9.739, 9.173, 12.868], [8.656, 5.58, 6.224], [9.628, 3.982, 15.174], [0.212, 9.227, 6.623], [0.719, 3.497, 11.332], [4.4, 2.756, 8.6], [0.307, 4.204, 12.8], [8.275, 7.118, 6.704], [8.561, 7.096, 9.841], [1.09, 9.078, 10.744], [4.267, 8.167, 5.261], [3.259, 9.254, 6.011], [3.869, 7.798, 8.379], [1.657, 8.867, 5.9], [5.261, 3.991, 6.014], [6.357, 2.039, 13.944], [8.118, 5.686, 10.559], [1.428, 7.666, 12.848], [4.216, 2.88, 5.389], [3.446, 0.671, 10.832], [5.961, 0.437, 14.032], [7.478, 5.409, 12.017], [3.719, 3.504, 9.799], [1.594, 2.156, 5.783], [10.28, 0.24, 6.136], [2.362, 7.375, 8.807], [5.091, 7.944, 9.41], [1.908, 4.64, 11.134], [8.092, 7.309, 8.324], [8.337, 1.532, 9.333], [6.361, 10.158, 9.901], [3.714, 3.057, 12.349], [3.715, 9.208, 7.582], [7.088, 2.599, 12.627], [7.58, 8.113, 10.657], [5.203, 6.975, 5.94], [6.615, 4.052, 12.064], [8.313, 3.641, 7.908], [7.133, 10.092, 13.219], [8.554, 9.625, 13.96], [0.012, 2.103, 7.934], [10.195, 7.172, 9.798], [4.516, 6.73, 7.38], [3.172, 1.799, 6.06], [5.078, 5.465, 5.314], [3.427, 1.845, 7.671], [8.669, 2.793, 12.955], [10.091, 3.441, 10.129], [3.462, 0.288, 5.504], [4.916, 3.97, 7.627], [5.088, 8.368, 11.764], [6.799, 1.623, 11.415], [9.313, 2.744, 8.802], [9.405, 4.074, 13.614], [0.502, 9.185, 8.242], [2.746, 4.48, 15.109], [4.12, 4.996, 22.828], [1.643, 3.24, 24.586], [4.452, 6.745, 24.64], [9.702, 3.238, 24.641], [1.643, 6.743, 24.587], [2.556, 6.806, 17.421], [9.326, 6.74, 19.337], [3.009, 10.242, 23.113], [6.892, 10.244, 24.585], [5.597, 8.491, 24.215], [0.346, 4.988, 24.216], [4.12, 1.493, 22.829], [1.592, 8.493, 22.627], [0.345, 8.489, 24.214], [3.09, 8.658, 19.07], [8.094, 8.471, 19.028], [0.348, 1.489, 24.216], [8.26, 10.241, 23.113], [2.71, 1.463, 19.03], [5.55, 9.151, 18.652], [9.372, 1.49, 22.828], [6.534, 5.178, 20.395], [6.842, 8.489, 22.628], [4.874, 4.983, 18.83], [1.643, 10.241, 24.586], [0.33, 10.071, 20.522], [6.894, 6.744, 24.587], [7.045, 5.227, 15.654], [2.767, 10.264, 21.016], [9.265, 3.161, 19.404], [5.502, 6.97, 20.144], [0.196, 6.745, 20.831], [1.562, 8.337, 20.461], [1.357, 4.97, 20.523], [3.009, 6.745, 23.113], [5.595, 1.492, 24.215], [4.451, 10.242, 24.64], [6.89, 3.241, 24.585], [4.051, 10.436, 19.446], [9.205, 10.317, 19.313], [9.703, 6.739, 24.638], [1.592, 4.992, 22.63], [5.557, 7.45, 16.775], [8.259, 3.239, 23.114], [8.26, 6.74, 23.113], [4.449, 3.245, 24.641], [5.474, 10.345, 20.88], [1.176, 2.507, 16.541], [0.37, 8.07, 18.72], [9.37, 4.988, 22.829], [7.907, 3.406, 20.942], [3.009, 3.244, 23.113], [6.842, 1.491, 22.629], [2.898, 3.221, 20.932], [5.594, 4.993, 24.216], [8.581, 4.9, 16.699], [6.84, 4.993, 22.63], [7.928, 6.728, 20.963], [1.592, 1.494, 22.628], [9.37, 8.491, 22.826], [6.662, 8.634, 20.502], [-0.168, 4.929, 19.092], [2.708, 6.613, 20.883], [6.5, 1.665, 20.602], [7.799, 5.188, 18.794], [4.121, 8.494, 22.826], [9.702, 10.239, 24.64], [1.349, 1.412, 20.474], [2.436, 4.28, 18.841], [4.41, 7.234, 18.375], [-0.076, 1.495, 18.903], [0.849, 6.438, 15.316], [1.993, 5.896, 13.625], [4.551, 0.401, 13.168], [5.857, 10.412, 15.537], [1.772, 10.322, 12.889], [4.014, 2.97, 17.241], [3.018, 1.758, 14.665], [0.937, 7.39, 16.825], [7.916, 8.419, 14.966], [3.009, 1.134, 12.373], [9.767, 1.459, 16.399], [8.036, 10.156, 21.018], [3.965, 3.386, 19.219], [7.006, 9.3, 16.9], [6.263, 6.914, 14.878], [9.564, 6.634, 17.172], [1.363, 2.088, 11.695], [5.122, 1.706, 19.078], [1.084, 8.972, 16.247], [9.13, 0.394, 14.741], [0.289, 3.157, 20.822], [8.77, 3.062, 17.415], [5.376, 3.466, 20.666], [7.936, 1.457, 19.308], [4.169, 6.76, 13.765], [2.759, 2.922, 15.918]]}, "run_times": ["melt and quench of 2 cells with the learned potential PET-MAD, 64 runs (170 atoms): 2,502 to 6,261 s each on 4 vCPUs (AMD EPYC, Intel Xeon).", "r²SCAN relaxation, 128 runs (170 atoms): 121 to 1,230 s each on 16 vCPUs (AMD EPYC, Intel Xeon).", "HSE06 single point, 4 runs (170 atoms): 420 to 879 s each on 16 vCPUs (AMD EPYC)."]}